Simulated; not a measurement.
{"title": "CH₃* + H* → CH₄(g), at two bonded surface atoms (Ga–CH₃ and N–H) on GaN(10-10), with one Sc atom in the nearest like top site that isn't bonded to the site", "sort": "recombinative desorption", "process": "epitaxy on GaN from the vapour, or its doping, pretreatment or contamination", "equation": "CH₃* + H* → CH₄(g)", "surface": "GaN(10-10), with one Sc atom in the nearest like top site that isn't bonded to the site: the unreconstructed m-plane. It is clean but for the reacting site. The site is two bonded surface atoms (Ga and N), of which the first bears CH₃ and the second H. In the equation, * marks a group on the surface.", "series": [{"series": "recombinative desorption, as a guest atom changes (reaction: CH₃* + H* → CH₄(g); crystal: GaN; face: (10-10); cover of the other sites: none; at two bonded surface atoms (Ga–CH₃ and N–H))", "what_changes": "a guest atom", "here": "with one Sc atom in the nearest like top site that isn't bonded to the site"}, {"series": "recombinative desorption, as the reaction changes (crystal: GaN; face: (10-10); cover of the other sites: none; site: two bonded surface atoms; a guest atom: with one Sc atom in the nearest like top site that isn't bonded to the site)", "what_changes": "the reaction", "here": "CH₃* + H* → CH₄(g), at two bonded surface atoms (Ga–CH₃ and N–H)"}], "method": {"slab": "The slab has 6 atomic layers, and was built at the bulk's r²SCAN+rVV10 lattice constants. Its lowest two layers are held, as is the underside's ending of H. The top's reconstruction and cover were chosen, and weren't tested against others. For this record DFT relaxed all but the 48 held atoms of the slab's 117 (Ga₄₇ScCH₂₀N₄₈), in a periodic cell of 12.71 by 10.35 Å at 90° (1.32 nm²) that is 25 Å high.", "dft": "Plane-wave PAW DFT in our DFT code, with a cutoff of 510 eV (around which the plane waves fade out), a 2×2 mesh of k-points shifted from Γ by 0.5 and 0.5 of a step, Gaussian smearing of 0.02 eV and a dipole correction. Each gas is one molecule in a box, at the same cutoff. Structures were converged on r²SCAN+rVV10's own forces, to 0.03 eV/Å unless a doubt says otherwise, by our optimiser, in which a learned potential only chooses the next point. Each energy is then a single point with a search for lower electronic states, magnetic ones included. The values in HSE06-D3(BJ), rev-vdW-DF2, RPBE and ωB97M-V are such single points on r²SCAN+rVV10's structures, and not those methods' own minima or saddles. RPBE has no dispersion term, so can put a state that dispersion binds, as it does a large adsorbed molecule, far too high.", "search": "Paths were searched with the potential PET-MAD (PET-MAD-S 1.6, learned from r²SCAN without spin), with D3(BJ) added. From 1 choice of reacting atoms it relaxed 96 poses with the bonds half made, tried to climb from 2 of them to saddles, and drove the bonds from 10 other starts, and found 12 paths, repeats included. One of the lowest paths was then tried in DFT. Each saddle has a negative curvature in DFT, and was followed down on both sides. A lower path, or another reaction altogether, may exist.", "zero_point_terms": "They are harmonic, from the vibrations of 11 atoms at and around the reacting bonds, with all the others held. Each is for r²SCAN+rVV10's own states, and needn't suit a method whose value is between others.", "warnings": "The optimiser's points go through the program's interface for dynamics, which can warn of a trajectory's energy whenever the search jumps to an unrelated structure. A real change of electronic state at a given structure shows against its single point, and is then listed as a doubt."}, "known_errors": ["This sort of step missed our check against measurements. Against 6 measured barriers to the desorption of H₂ from Si, Ge and diamond, and of HCl and HBr from Ge, with zero-point terms added and the lowest of our mechanisms for each, r²SCAN+rVV10 was off by 0.33 eV on average (15% of their mean size), and too high in 4. On the same structures the error was 0.34 eV (15%) in HSE06-D3(BJ), 0.43 eV (19%) in rev-vdW-DF2, 0.49 eV (21%) in RPBE. Of 8 differences over 0.3 eV between those cases, r²SCAN+rVV10 had the right sign in 8, and was off by 0.63 eV (39%) on average. Most of the references rest on desorption peaks with an assumed prefactor, and are uncertain by about 15%. The largest misses, on diamond, are each for one mechanism. ", "In 94 random steps of this kind, a second search with two to four times the tries found a path more than 0.1 eV lower, or one with no barrier, in 6, where barriers averaged 1.0 eV. Six slower ones hadn't ended, and neither search can find a mechanism that wasn't among its routes.", "On our structures, mostly of non-metals, VASP's single points repeated 133 of r²SCAN+rVV10's barriers to 0.008 eV on average (1% of their mean size), and 159 reaction energies to 0.012 eV (1%). A finer k-mesh moved such values by under 0.01 eV on average (under 1%), and by 0.17 eV at most.", "Energies are electronic ones, extrapolated to no smearing, with no zero-point, thermal or entropy terms and no spin–orbit coupling. They hold for this slab and coverage, and the slab's size wasn't varied for this case."], "reacting_bonds": {"site_and_mechanism": "the two groups join and leave", "bonds_to_form": ["C114–H113"], "bonds_to_break": ["Ga2–C114", "N6–H113"]}, "outcome": "One saddle was found on the path.", "values": [{"quantity": "barrier", "definition": "The energy of the saddle less that of the surface before the step.", "eV": {"r²SCAN+rVV10": 2.44, "HSE06-D3(BJ)": 2.49, "rev-vdW-DF2": 2.37, "RPBE": 2.38, "ωB97M-V": 2.65}, "agreement": "The slab's 4 methods with dispersion span 0.28 eV, or 11% of r²SCAN+rVV10's value.", "zero_point_term_to_add_eV": {"r²SCAN+rVV10": -0.15}}, {"quantity": "reverse barrier", "definition": "The energy of the saddle less that of the path's end.", "eV": {"r²SCAN+rVV10": 1.27, "HSE06-D3(BJ)": 1.23, "rev-vdW-DF2": 1.29, "RPBE": 1.38, "ωB97M-V": 1.38}, "agreement": "The slab's 4 methods with dispersion span 0.15 eV, or 12% of r²SCAN+rVV10's value.", "zero_point_term_to_add_eV": {"r²SCAN+rVV10": -0.13}}, {"quantity": "reaction energy", "definition": "The energy of the products apart less that of the surface before the step. It's negative where the step releases energy. The surface after is the lowest of 2 relaxed forms.", "eV": {"r²SCAN+rVV10": 1.68, "HSE06-D3(BJ)": 1.77, "rev-vdW-DF2": 1.51, "RPBE": 1.1, "ωB97M-V": 1.78}, "agreement": "The slab's 4 methods with dispersion agree on the sign, and span 0.27 eV, or 16% of r²SCAN+rVV10's value. RPBE, without dispersion, has the same sign as r²SCAN+rVV10.", "zero_point_term_to_add_eV": {"r²SCAN+rVV10": -0.07}}, {"quantity": "reaction energy before anything leaves", "definition": "The energy of the path's end less that of the surface before the step.", "eV": {"r²SCAN+rVV10": 1.18, "HSE06-D3(BJ)": 1.25, "rev-vdW-DF2": 1.09, "RPBE": 1.0, "ωB97M-V": 1.27}, "agreement": "The slab's 4 methods with dispersion agree on the sign, and span 0.18 eV, or 15% of r²SCAN+rVV10's value. RPBE, without dispersion, has the same sign as r²SCAN+rVV10.", "zero_point_term_to_add_eV": {"r²SCAN+rVV10": -0.02}}, {"quantity": "desorption energy of what leaves", "definition": "The energy of the products apart less that of the path's end. It includes the surface's relaxation afterwards, and no barrier to it was searched for.", "eV": {"r²SCAN+rVV10": 0.51, "HSE06-D3(BJ)": 0.52, "rev-vdW-DF2": 0.42, "RPBE": 0.1, "ωB97M-V": 0.51}, "agreement": "The slab's 4 methods with dispersion agree on the sign, and span 0.10 eV, or 20% of r²SCAN+rVV10's value. RPBE, without dispersion, has the same sign as r²SCAN+rVV10.", "zero_point_term_to_add_eV": {"r²SCAN+rVV10": -0.05}}], "rate_constants": {"about": "log₁₀ of rates in s⁻¹ over one saddle at one site, by harmonic transition-state theory. Each takes its method's energies, and r²SCAN+rVV10's quantum vibrations of the atoms that the zero-point terms cover, with those under 50 cm⁻¹ raised to that. The spread is that of the methods with dispersion. It isn't the whole error, since tunnelling, other paths, anharmonic motion and the other atoms' entropy are left out. None is given where a barrier is too low for the theory, or from a molecule that the method binds by under 3kT. They haven't been checked against measurements, and aren't rates of growth or etching.", "tables": [{"of": "From the surface before the step over the saddle.", "rates": [{"celsius": 700, "log10_per_second": {"r²SCAN+rVV10": 1.2, "HSE06-D3(BJ)": 0.9, "rev-vdW-DF2": 1.5, "RPBE": 1.5, "ωB97M-V": 0.1}, "spread_in_decades": 1.4}, {"celsius": 900, "log10_per_second": {"r²SCAN+rVV10": 3.2, "HSE06-D3(BJ)": 3.0, "rev-vdW-DF2": 3.5, "RPBE": 3.5, "ωB97M-V": 2.3}, "spread_in_decades": 1.2}, {"celsius": 1100, "log10_per_second": {"r²SCAN+rVV10": 4.7, "HSE06-D3(BJ)": 4.5, "rev-vdW-DF2": 5.0, "RPBE": 4.9, "ωB97M-V": 3.9}, "spread_in_decades": 1.1}]}, {"of": "Backwards from the path's end over the saddle. The molecule can desorb instead, so this doesn't rank gases by how readily they react.", "rates": [{"celsius": 700, "log10_per_second": {"r²SCAN+rVV10": 5.8, "HSE06-D3(BJ)": 6.0, "rev-vdW-DF2": 5.7, "RPBE": null, "ωB97M-V": 5.2}, "spread_in_decades": 0.8}, {"celsius": 900, "log10_per_second": {"r²SCAN+rVV10": 6.8, "HSE06-D3(BJ)": 7.0, "rev-vdW-DF2": 6.7, "RPBE": null, "ωB97M-V": 6.4}, "spread_in_decades": 0.6}, {"celsius": 1100, "log10_per_second": {"r²SCAN+rVV10": 7.6, "HSE06-D3(BJ)": 7.7, "rev-vdW-DF2": 7.5, "RPBE": null, "ωB97M-V": 7.2}, "spread_in_decades": 0.5}]}]}, "states": {"about": "All of these are r²SCAN+rVV10's, unless a key names another method. An atom's number is its place in the cell, and a bonded neighbour is any atom within about 1.3 times the sum of the covalent radii, which at a saddle can be a mere contact. Energies count from the surface before the step, with any arriving gas far away. An imaginary wavenumber is from DFT's curvature along a direction that the optimiser's model gave, so its size is a lower limit. Stiff vibrations are the harmonic ones above 1300 cm⁻¹, of the atoms around the reacting bonds alone. A slab's gap and edges are those of the whole thin slab at its k-points, surface states and underside included, so they aren't the material's own. Those points omit Γ, so they can overstate even the slab's gap, and serve only to compare states. Where a molecule has no bound empty level, its LUMO is a state of its box. The dipole is the whole cell's, and is positive where its positive end is on top.", "in_order": [{"state": "the surface before the step", "is": "a minimum", "energy_eV": 0.0, "lengths_Å": {"C114–H113": 2.97, "Ga2–C114": 1.98, "N6–H113": 1.02}, "stiff_vibrations_per_cm": [1445, 1468, 2949, 3061, 3111, 3448], "bonded_neighbours_Å": {"Ga2": "N22 1.95, N23 1.95, N6 1.98, C114 1.98", "N6": "H113 1.02, Ga27 1.93, Ga26 1.94, Ga2 1.98", "H113": "N6 1.02", "C114": "H115 1.09, H116 1.09, H117 1.10, Ga2 1.98"}, "bader_charges_e": {"Ga2": 1.57, "N6": -1.48, "H113": 0.35, "C114": -0.44}, "gap_eV": {"r²SCAN+rVV10": 2.72, "HSE06-D3(BJ)": 3.52}, "band_edges_from_the_vacuum_eV": {"r²SCAN+rVV10": {"highest_filled": -5.41, "lowest_empty": -2.69}, "HSE06-D3(BJ)": {"highest_filled": -5.83, "lowest_empty": -2.31}}, "dipole_e_Å": 0.55}, {"state": "the path's start", "is": "a minimum", "energy_eV": 0.0, "lengths_Å": {"C114–H113": 2.96, "Ga2–C114": 1.98, "N6–H113": 1.02}}, {"state": "the saddle", "is": "a saddle", "energy_eV": 2.44, "lengths_Å": {"C114–H113": 1.38, "Ga2–C114": 2.26, "N6–H113": 1.44}, "angles_deg": {"Ga2–C114–H113": 54, "N6–H113–C114": 158}, "imaginary_wavenumber_per_cm": 1525, "stiff_vibrations_per_cm": [1450, 1474, 1679, 2953, 3024, 3096], "bonded_neighbours_Å": {"Ga2": "H113 1.83, N22 1.88, N23 1.89, N6 1.90, C114 2.26", "N6": "Ga27 1.89, Ga26 1.90, Ga2 1.90", "H113": "C114 1.38, Ga2 1.83", "C114": "H116 1.09, H117 1.10, H115 1.10, H113 1.38, Ga2 2.26"}, "bader_charges_e": {"Ga2": 1.64, "N6": -1.62, "H113": 0.35, "C114": -0.44}, "gap_eV": {"r²SCAN+rVV10": 2.67, "HSE06-D3(BJ)": 3.46}, "dipole_e_Å": 0.59}, {"state": "the path's end", "is": "a minimum", "energy_eV": 1.18, "lengths_Å": {"C114–H113": 1.1, "Ga2–C114": 4.26, "N6–H113": 3.82}, "bonded_neighbours_Å": {"Ga2": "N6 1.81, N22 1.88, N23 1.89", "N6": "Ga2 1.81, Ga27 1.89, Ga26 1.90", "H113": "C114 1.10", "C114": "H116 1.09, H115 1.10, H117 1.10, H113 1.10, Sc1 2.58"}, "bader_charges_e": {"Ga2": 1.52, "N6": -1.59, "H113": 0.01, "C114": -0.12}, "gap_eV": {"r²SCAN+rVV10": 2.7, "HSE06-D3(BJ)": 3.5}, "dipole_e_Å": 0.72, "other_bonds_since_the_reactants": "Sc1–C114 formed"}, {"state": "the surface after the step", "is": "a minimum", "bonded_neighbours_Å": {"Ga2": "N6 1.81, N22 1.88, N23 1.89", "N6": "Ga2 1.81, Ga27 1.89, Ga26 1.90"}, "bader_charges_e": {"Ga2": 1.52, "N6": -1.59}, "gap_eV": {"r²SCAN+rVV10": 2.66, "HSE06-D3(BJ)": 3.42}, "band_edges_from_the_vacuum_eV": {"r²SCAN+rVV10": {"highest_filled": -5.5, "lowest_empty": -2.84}, "HSE06-D3(BJ)": {"highest_filled": -5.88, "lowest_empty": -2.45}}, "dipole_e_Å": 0.48}, {"state": "the leaving gas", "is": "a molecule of CH₄", "lengths_Å": {"C114–H113": 1.09}, "bonded_neighbours_Å": {"H113": "C114 1.09", "C114": "H117 1.09, H116 1.09, H115 1.09, H113 1.09"}, "bader_charges_e": {"H113": -0.01, "C114": 0.02}, "homo_lumo_gap_eV": {"r²SCAN+rVV10": 9.74, "HSE06-D3(BJ)": 10.18}}]}, "structures": {"about": "Positions in Å of the reacting groups and the atoms that hold them, with the vacuum along +z. The slab is periodic in its plane, so two bonded atoms may be printed a cell apart. The minima and saddles are r²SCAN+rVV10's.", "the path's start": "Sc1 1.65 2.46 14.13; Ga2 4.75 2.54 13.99; N6 4.77 4.51 13.85; N22 3.22 1.93 12.94; N23 6.33 1.93 13.02; Ga26 3.11 5.10 13.03; Ga27 6.39 5.13 13.01; H113 4.77 4.83 14.82; C114 4.34 2.09 15.88; H115 4.18 1.02 16.00; H116 5.14 2.39 16.55; H117 3.46 2.64 16.23", "the saddle": "Sc1 1.61 2.48 14.14; Ga2 4.78 2.63 13.68; N6 4.76 4.53 13.89; N22 3.20 1.90 12.96; N23 6.37 1.90 12.99; Ga26 3.14 5.11 13.07; Ga27 6.35 5.14 13.08; H113 4.63 3.77 15.11; C114 4.47 2.68 15.92; H115 4.72 1.61 15.81; H116 5.11 3.04 16.73; H117 3.43 2.73 16.28", "the path's end": "Sc1 1.59 2.50 14.13; Ga2 4.79 2.73 13.60; N6 4.76 4.52 13.90; N22 3.22 1.91 12.98; N23 6.37 1.90 12.99; Ga26 3.15 5.11 13.09; Ga27 6.35 5.14 13.09; H113 2.41 2.82 16.39; C114 1.91 1.87 16.62; H115 2.29 1.03 16.03; H116 2.10 1.66 17.66; H117 0.82 1.96 16.50"}, "run_times": ["relaxations with the learned potential PET-MAD and D3(BJ) (117 atoms): 64 s on 8 vCPUs (AMD EPYC).", "search for the step's paths with the learned potential PET-MAD and D3(BJ) (117 atoms): 1,551 s on 16 vCPUs (AMD EPYC).", "r²SCAN+rVV10 relaxation in our DFT code, with the learned potential PET-MAD choosing the steps, 3 runs (112 to 117 atoms): 77 to 193 s each on 16 vCPUs (AMD EPYC).", "r²SCAN+rVV10 single point in our DFT code, with a search for lower electronic states, 7 runs (112 to 117 atoms): 196 to 545 s each on 16 vCPUs (AMD EPYC, Intel Xeon).", "r²SCAN+rVV10 search for saddles and their ends in our DFT code, with the learned potential PET-MAD choosing the steps (117 atoms): 783 s on 16 vCPUs (AMD EPYC).", "r²SCAN+rVV10 relaxation of a molecule in our DFT code, with the learned potential PET-MAD choosing the steps (5 atoms): 56 s on 8 vCPUs (Intel Xeon).", "r²SCAN+rVV10 single point of a molecule in our DFT code, with a search for lower electronic states (5 atoms): 23 s on 8 vCPUs (AMD EPYC 9755).", "rev-vdW-DF2 single point of a molecule in our DFT code, with a search for lower electronic states (5 atoms): 39 s on 8 vCPUs (Intel Xeon).", "RPBE single point of a molecule in our DFT code, with a search for lower electronic states (5 atoms): 20 s on 8 vCPUs (Intel Xeon).", "HSE06-D3(BJ) single point of a molecule in our DFT code, with a search for lower electronic states (5 atoms): 24 s on 8 vCPUs (AMD EPYC 9755).", "ωB97M-V single point of a molecule in our DFT code, with a search for lower electronic states (5 atoms): 97 s on 8 vCPUs (Intel Xeon).", "rev-vdW-DF2 single point in our DFT code, with a search for lower electronic states (117 atoms): 219 s on 16 vCPUs (Intel Xeon).", "RPBE single point in our DFT code, with a search for lower electronic states (117 atoms): 218 s on 16 vCPUs (Intel Xeon).", "HSE06-D3(BJ) single point in our DFT code, with a search for lower electronic states (117 atoms): 26 s on one H100.", "ωB97M-V single point in our DFT code, with a search for lower electronic states (117 atoms): 61 s on one H100.", "rev-vdW-DF2 single points on 3 structures in our DFT code, with a search for lower electronic states (117 atoms): 436 s on 16 vCPUs (Intel Xeon 6975P-C).", "RPBE single points on 3 structures in our DFT code, with a search for lower electronic states (117 atoms): 292 s on 16 vCPUs (AMD EPYC).", "HSE06-D3(BJ) single points on 3 structures in our DFT code, with a search for lower electronic states (117 atoms): 68 s on one H100.", "ωB97M-V single points on 3 structures in our DFT code, with a search for lower electronic states (117 atoms): 178 s on one H100.", "r²SCAN+rVV10 force constants by finite differences in our DFT code, 4 runs (112 to 117 atoms): 535 to 2,524 s each on 16 vCPUs (AMD EPYC, Intel Xeon, Intel Xeon 6975P-C).", "r²SCAN+rVV10 force constants by finite differences in our DFT code (5 atoms): 82 s on 8 vCPUs (AMD EPYC 9755)."]}